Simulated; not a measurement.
{"formula": "CrPd14Bi", "space_group": "P4/mmm", "property": "relaxed structure and formation energy", "method": {"name": "r²SCAN", "program": "our DFT code", "known_error": "On magnetic metals in our tests, it missed measured formation enthalpies by 0.08 eV per atom and volumes by 2% on average. Its competing phases and elements may have used any of our builds. Put on one zero, their energies agreed within 0.13 meV per atom in nine of ten, but about one magnetic run in fifty ended in another state."}, "notes": ["A learned potential took the relaxation's first steps, and DFT finished it. No distortion of lower symmetry was looked for, except any that an order of spins or orbitals brings, so the crystal may be unstable against one.", "The values with spin–orbit coupling rest on a further run, with no atom moved and the spins started along c. All the others leave it out. In our tests on six compounds, our DFT code and VASP differed by 0.01 eV per atom on average in the coupling's effect on the formation energy.", "The hull is built from a list of measured and predicted phases of these elements, in the same method. Most of those were relaxed by a learned potential and then loosely by DFT, which in a few left the potential's cell as it was.", "In our tests the cohesive energies of 22 transition metals missed by 0.4 eV per atom on average, and a compound carries its elements' errors in proportion.", "Without spin–orbit coupling, which lowers free atoms of Tl, Pb, Bi and Po, the cohesive energy is too high.", "The states at the Fermi level are averaged over about 0.1 eV.", "A label such as Pd1 counts that element's sites, in the structure's order.", "Our list of phases has no other structure of this formula, so none was compared.", "r²SCAN puts the magnetic metals Cr, Fe and Co too low in energy beside many of their compounds, so one that has been made can seem unstable, most of all where that element is among its competing phases. In our tests, the formation energies of CoSb, Co₂P, Zr₂Co, HfCo₂, FeGe, FeSi and Cr₃Si lay about 0.1 to 0.2 eV per atom above measured ones, but those of Pt's alloys with Cr or Fe (CrPt₃, FePt, FePt₃ and Fe₃Pt) lay about as far below.", "r²SCAN can give a metal moments that are too large, or that the real one lacks, and can choose the wrong order."], "caution": "Some of these results are doubtful; see the notes after them.", "structure": {"cell": {"a": 5.61, "c": 7.838}, "sites": [["Cr", "1a", 0, 0, 0], ["Pd", "1b", 0, 0, 0.5], ["Pd", "1d", 0.5, 0.5, 0.5], ["Pd", "2e", 0, 0.5, 0.5], ["Pd", "2f", 0, 0.5, 0], ["Pd", "8r", 0.2458, 0.2458, 0.2516], ["Bi", "1c", 0.5, 0.5, 0]], "relaxed_in": "r²SCAN", "before_relaxation": {"source": "a calculated one from the Alexandria database", "space_group": "P4/mmm", "cell": {"a": 5.675, "c": 7.857}, "sites": [["Cr", "1a", 0, 0, 0], ["Pd", "1b", 0, 0, 0.5], ["Pd", "1d", 0.5, 0.5, 0.5], ["Pd", "2e", 0, 0.5, 0.5], ["Pd", "2f", 0, 0.5, 0], ["Pd", "8r", 0.245, 0.245, 0.2508], ["Bi", "1c", 0.5, 0.5, 0]]}}, "values": {"formation_energy_eV_per_atom": -0.094, "energy_above_hull_meV_per_atom": 25, "cohesive_energy_eV_per_atom": 4.04, "band_gap_eV": 0.0, "states_at_fermi_level_per_eV_per_atom": 1.27, "unenhanced_sommerfeld_coefficient_mJ_per_K2_per_mol_of_atoms": 2.99, "density_g_per_cm3": 11.78, "volume_Å3_per_atom": 15.42, "magnetic_order": "ferromagnetic", "kind_of_order_is_decided_in_this_method": false, "net_moment_μB_per_formula_unit": 2.93, "formation_energy_with_spin_orbit_eV_per_atom": -0.079, "band_gap_with_spin_orbit_eV": 0.0, "states_at_fermi_level_with_spin_orbit_per_eV_per_atom": 1.28, "dimensions_of_bonding": 3, "is_polar": false, "nearest_neighbours_Å": {"Pd–Pd": 2.76, "Cr–Pd": 2.77, "Pd–Bi": 2.81}, "neighbours": {"Cr": "12 Pd (8 at 2.77 and 4 at 2.81 Å) [cuboctahedron]", "Pd1 and Pd3": "12 Pd at 2.76 to 2.81 Å [cuboctahedron]", "Pd2": "12 Pd (8 at 2.80 and 4 at 2.81 Å) [cuboctahedron]", "Pd4": "8 Pd at 2.80 Å, 2 Cr at 2.81 Å and 2 Bi at 2.81 Å [cuboctahedron]", "Pd5": "10 Pd at 2.76 to 2.85 Å, 1 Cr at 2.77 Å and 1 Bi at 2.82 Å [cuboctahedron]", "Bi": "12 Pd (4 at 2.81 and 8 at 2.82 Å) [cuboctahedron]"}, "shortest_distances_of_other_pairs_Å": {"Cr–Bi": 3.97}, "lowest_mixture_of_other_formulas": [{"formula": "CrPd8", "space_group": "I4/mmm", "share_of_atoms": 0.506, "formation_energy_eV_per_atom": -0.078, "structure_is_from": "OQMD"}, {"formula": "Pd13Bi2", "space_group": "P-1", "share_of_atoms": 0.469, "formation_energy_eV_per_atom": -0.161, "structure_is_from": "our own calculations"}, {"formula": "CrPd3", "space_group": "Pm-3m", "share_of_atoms": 0.025, "formation_energy_eV_per_atom": -0.161, "structure_is_from": "the Materials Project"}], "energy_above_that_mixture_meV_per_atom": 25}, "notes_on_the_results": {"notes": ["The formation energy is relative to antiferromagnetic bcc Cr, fcc Pd (ferromagnetic in r²SCAN, unlike the real metal; the moments lower that metal by about 10 meV per Pd atom) and rhombohedral Bi.", "The magnetic order is undecided, since the lowest states are too close to rank with confidence."]}, "run_times": {"relaxation_and_ground_state": ["The learned potential PET-OMat, first guess at the structure, which DFT may not use (16 atoms): 9 s on 4 vCPUs (AMD EPYC).", "Our DFT code, r²SCAN single point, 2 runs (16 atoms, spin-polarised): 35 s (36 k-points) and 40 s (192 k-points, light settings) on 4 vCPUs (Intel Xeon).", "Our DFT code, r²SCAN single point, 12 runs (spin-polarised): from 17 s (16 atoms, 250 k-points, light settings) to 5.6 min (64 atoms, 64 k-points, light settings) on 16 vCPUs, summing to 13 min.", "Our DFT code, r²SCAN relaxation, 2 runs (spin-polarised): 35 s (16 atoms, 150 k-points, 5 steps) and 2.6 min (32 atoms, 432 k-points, 4 steps) on 16 vCPUs.", "Our DFT code, r²SCAN single point with band energies (16 atoms, 864 k-points, bands at 100 k-points, spin-polarised): 38 s on 16 vCPUs (AMD EPYC).", "Our DFT code, r²SCAN single point with density of states (16 atoms, 72 k-points, 576-point k-mesh for the density of states, spin-polarised): 35 s on 16 vCPUs (Intel Xeon).", "Our DFT code, r²SCAN+SOC single point with density of states (16 atoms, 72 k-points, 576-point k-mesh for the density of states): 92 s on 16 vCPUs (Intel Xeon).", "Together these used 5.2 vCPU-hours."]}}